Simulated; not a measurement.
{"formula": "EuVO4", "space_group": "I4_1/amd", "property": "electronic permittivity and Born charges", "method": {"name": "HSE06 perturbation theory, with the ions held, on the structure from r²SCAN, in its magnetic order and averaged over that order's domains", "program": "dft", "known_error": "In our tests of HSE06 on 15 magnetic insulators, beside four in which it gave no value or didn't finish, the electronic permittivity was typically 6% from the measured one, and no crystal's mean error was much over 10%, except in two compounds of Eu, whose values were 20 and 51% too high."}, "notes": ["The indices and the reflectance, at normal incidence, hold well below the gap and above the vibrations, and the polarisability is by Clausius and Mossotti's relation. A single permittivity is a mean over directions, and the single index and the reflectance follow from the mean electronic permittivity. The principal indices are listed lowest first, and the birefringence is their spread.", "Tensors have x along a and y in the plane of a and b, and a Born tensor is that of the atom at its site's listed position, with a row for each direction of the field.", "The structure's stability wasn't tested in HSE06.", "The remaining notes are on the crystal's structure and ground state.", "r²SCAN puts Eu's filled 4f levels too high, which narrows the gap of a compound of divalent Eu or closes it, and its volume can be 5% too small. It also binds trivalent Eu too weakly, by about 0.6 eV for each Eu atom beyond its usual error, in our test against measurement.", "Beside the open 4f shell of trivalent Ce, Eu or Yb, the gap in r²SCAN usually opens at the 4f levels, and was 4 to 8 times too narrow in our tests on five oxides.", "r²SCAN can choose the wrong magnetic order, or give one to a crystal that really has none."], "caution": "Some of these results are doubtful; see the notes after them.", "values": {"electronic_permittivity": 3.89, "refractive_index": 1.97, "principal_refractive_indices": [1.9, 1.9, 2.109], "birefringence": 0.209, "reflectance_below_the_gap": 0.107, "electronic_polarisability_Å3_per_formula_unit": 9.78, "electronic_permittivity_tensor": [[3.61, 0, 0], [0, 3.61, 0], [0, 0, 4.45]], "born_charges_e": [{"site": "Eu", "mean": 4.52, "tensor": [[4.22, 0, 0], [0, 4.22, 0], [0, 0, 5.11]]}, {"site": "V", "mean": 4.05, "tensor": [[3.5, 0, 0], [0, 3.5, 0], [0, 0, 5.15]]}, {"site": "O", "mean": -2.14, "tensor": [[-0.79, 0, 0], [0, -3.07, -1.2], [0, -1.26, -2.57]]}]}, "structure": {"origin_choice": 2, "cell": {"a": 7.247, "c": 6.36}, "sites": [["Eu", "4a", 0, 0.75, 0.125], ["V", "4b", 0, 0.25, 0.375], ["O", "16h", 0, 0.0685, 0.2036]], "relaxed_in": "r²SCAN", "starting_structure": "a calculated one from the Materials Project"}, "ground_state": {"method": "r²SCAN", "program": "dft", "energy_above_hull_meV_per_atom": 0, "magnetic_order": "ferromagnetic", "kind_of_order_is_decided_in_this_method": false}, "notes_on_the_results": {"notes": ["Where the gap without exact exchange is narrow or closed, as it is here, HSE06's electronic permittivity can be far off.", "The remaining notes are on the crystal's structure and ground state.", "Its Eu has a moment of about 6 μB, which marks it as trivalent, or nearly so. The real trivalent ion has no moment in its ground state, since its orbital moment, which is left out here, cancels its spin. r²SCAN also puts its one empty majority-spin 4f level at or just above the Fermi level, which closes any real gap or makes it far too narrow.", "The magnetic order is undecided, since the lowest states are too close to rank with confidence.", "The gap depends on the order: in r²SCAN and on the same k-points, another state, with opposed spins and no net moment, has a gap that is 0.17 eV wider.", "A distortion to a lower symmetry strains the crystal by up to 0.5% and shifts atoms by up to 0.02 Å, which is averaged out in the structure that is given."]}, "run_times": {"this_property": ["HSE06 single point (12 atoms, 45 k-points, spin-polarised): 26 s on 16 vCPUs (AMD EPYC).", "HSE06 DFPT permittivity and Born charges with their ground state (12 atoms, 45 k-points, further k-points of its own for the field's response, spin-polarised): 2.6 min on 32 vCPUs (AMD EPYC).", "Together these used 90 vCPU-minutes."]}}